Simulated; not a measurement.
{"formula": "Sr3ScNb2O9", "space_group": "P-3m1", "property": "plasma frequency and Fermi velocity", "method": {"name": "r²SCAN", "program": "The DFT code and BoltzTraP2 26.3.1", "known_error": "In our tests on 28 metals, its plasma frequencies missed the measured ones by 13% in the median and were mostly too high, most of all in the magnets Fe and FeSn, at 1.7 and 2.6 times the measured."}, "notes": ["BoltzTraP2 interpolated the bands from 336 irreducible k-points. The sums over the Fermi surface are at 300 K, without spin–orbit coupling. The plasma frequency is Drude's, unscreened. All electrons are taken to have one mean free path λ, which isn't calculated. Correlations that make electrons heavier are left out."], "structure": {"cell": {"a": 5.721, "c": 7.002}, "sites": [["Sr", "1a", 0, 0, 0], ["Sr", "2d", "1/3", "2/3", 0.3381], ["Sc", "1b", 0, 0, 0.5], ["Nb", "2d", "1/3", "2/3", 0.8308], ["O", "3e", 0.5, 0, 0], ["O", "6i", 0.1699, 0.8301, 0.6719]], "relaxed_in": "r²SCAN", "starting_structure": "a calculated one from the Alexandria database"}, "values": {"plasma_frequency_eV": 2.86, "rms_fermi_velocity_1e5_m_per_s": 4.33, "resistivity_times_mean_free_path_1e-16_ohm_m2": 26.1, "lowest_plasma_frequency_eV": 2.75, "highest_plasma_frequency_eV": 2.92, "resistivity_times_mean_free_path_along_best_axis_1e-16_ohm_m2": 25.6, "resistivity_times_mean_free_path_along_worst_axis_1e-16_ohm_m2": 27.0}, "ground_state": {"method": "r²SCAN", "program": "dft", "energy_above_hull_meV_per_atom": 21, "magnetic_order": "none"}, "notes_on_the_results": {"notes": ["The plasma frequency is 2.92 eV in the ab plane and 2.75 along c, with a root mean square of 2.86. On their own k-mesh, these sums have 0.22 states per eV and atom at the Fermi level.", "The resistivity times λ is 25.6 × 10⁻¹⁶ Ω m² in the ab plane and 27.0 along c, with a harmonic mean of 26.1.", "The remaining notes are on the crystal's structure and ground state.", "The ground state's Fermi level lies about 0.5 eV above a gap of about 3.1 eV, with 1 electron between them for every 15 atoms."]}, "run_times": {"this_property": ["r²SCAN single point with band energies, 5 runs (15 atoms, 288 k-points): from 11 s (bands at 55 k-points) to 29 s (bands at 336 k-points) on 16 vCPUs (AMD EPYC), summing to 1.7 min.", "BoltzTraP2, band interpolation and Boltzmann transport, 3 runs (15 atoms, 3 bands): from 2 s (55 irreducible k-points) to 3 s (336 irreducible k-points) on 4 vCPUs (Intel Xeon), summing to 7 s.", "Together these used 28 vCPU-minutes."]}}